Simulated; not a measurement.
{"formula": "Sm2OSeF2", "space_group": "P6_3/m", "property": "lattice thermal conductivity", "of": {"temperature_K": 300}, "method": {"name": "the phonons' Boltzmann equation with three-phonon, four-phonon and isotope scattering, and wave-like tunnelling between branches, on forces from r²SCAN", "program": "Our DFT code, phono3py 4.13 and FourPhonon 1.3, with our own scripts for the force constants", "known_error": "In our test of r²SCAN near 300 K on 44 crystals that are bonded in three dimensions, it lay typically 13% above single crystals' measured values and 50% above polycrystals', and one in ten was off by a factor of 2."}, "notes": ["The crystal is taken as perfectly ordered, and any mixing of its elements on one kind of site, as in a solid solution, would usually lower the conductivity, and greatly if their masses differ widely.", "The conductivity is a mean over directions, for the perfect lattice as it is at 0 K, whether or not that survives to this temperature.", "The force constants were fitted to the forces in 40 randomly displaced supercells, with Born charges found by perturbation theory in our DFT code with r²SCAN.", "The strongest bonds set the cubic forces' share, which says little of a loosely held atom.", "The carriers' medians are weighted by the heat that each mode carries, and that of the free path needn't be the product of the other two. These medians follow whichever modes still carry the heat, so more scattering can raise them.", "The carriers' speed along a direction is only its part that way, and the figures that name no direction are of the mean.", "Branches are counted from the lowest at each wavevector.", "The phonons' mesh has 135 wavevectors, and a listed mode's share of the heat is that of all its equivalent wavevectors together. The modes nearest Γ also stand for the longer waves that the mesh misses, so their shares, and those of the lowest frequencies, depend on the mesh.", "Tunnelling between branches is in the conductivity, and is left out of the shares of the heat and of the medians.", "The 4f levels of Sm, which scatter phonons and hold heat in a real crystal, are left out.", "An element's sites are numbered in the order in which the structure lists them.", "Wavevectors q are in the reciprocal axes of the conventional cell.", "Our tests of these vibrations against measurement had no crystal with a partly filled 4f shell in the core.", "The remaining notes are on the crystal's structure and ground state.", "Sm is calculated as trivalent, with its 4f electrons held in the core, so their moment and levels are left out. Its PAW file is pslibrary's, regenerated with an added f projector that was set by agreement with VASP.", "Sm's empty 4f level may really lie below the conduction band, and narrow the gap.", "The gap in r²SCAN is usually too narrow, unless a real 4f level lies inside it."], "values": {"conductivity_W_per_m_K": 3.6, "conductivity_by_axis_W_per_m_K": {"a": 2.1, "b": 2.1, "c": 6.5}, "isotopically_pure_conductivity_W_per_m_K": 3.6, "conductivity_in_100_nm_grains_W_per_m_K": 2.6, "conductivity_by_axis_within_one_100_nm_grain_W_per_m_K": {"a": 1.4, "b": 1.4, "c": 5.0}, "frequency_below_which_heat_is_carried_in_100_nm_grains_cm-1": {"50%": 69, "90%": 144}, "percent_of_heat_by_the_lowest_three_branches_in_100_nm_grains": 44, "lattice_thermal_diffusivity_mm2_per_s": 1.7, "isochoric_heat_capacity_MJ_per_m3_K": 2.15, "heat_carriers": {"median_free_path_nm": 27, "median_speed_km_per_s": 2.2, "median_lifetime_ps": 12, "percent_of_heat_capacity_that_carries_half_the_heat": 0.96}, "heat_carriers_along_the_best_direction": {"median_speed_km_per_s": 1.6, "median_lifetime_ps": 8.6, "percent_of_heat_capacity_that_carries_half_the_heat": 1.8}, "heat_carriers_along_the_worst_direction": {"median_speed_km_per_s": 1.5, "median_lifetime_ps": 26, "percent_of_heat_capacity_that_carries_half_the_heat": 0.15}, "frequency_below_which_heat_is_carried_cm-1": {"50%": 51, "90%": 133}, "percent_of_heat_by_frequency_cm-1": {"0 to 40": 31, "40 to 60": 24, "60 to 80": 15, "80 to 100": 11, "100 to 120": 6, "120 to 140": 4, "140 to 160": 3, "160 to 180": 1, "over 180": 4}, "percent_of_heat_by_branch": {"1": 19, "2": 17, "3": 20, "4": 6, "5": 4, "6": 5, "7 to 108": 28}, "modes_that_carry_the_most_heat": [{"branch": 3, "at": "q = (1/3, 0, 0)", "equivalent_wavevectors": 6, "frequency_cm-1": 42, "speed_km_per_s": 3.5, "lifetime_ps": 28, "percent_of_heat": 7.0}, {"branch": 3, "at": "q = (0, 0, 1/15)", "equivalent_wavevectors": 2, "frequency_cm-1": 31, "speed_km_per_s": 5.2, "lifetime_ps": 66, "percent_of_heat": 6.5}, {"branch": 2, "at": "q = (1/3, 0, 1/15)", "equivalent_wavevectors": 12, "frequency_cm-1": 31, "speed_km_per_s": 2.6, "lifetime_ps": 28, "percent_of_heat": 6.1}, {"branch": 1, "at": "q = (1/3, 0, 0)", "equivalent_wavevectors": 6, "frequency_cm-1": 23, "speed_km_per_s": 2.2, "lifetime_ps": 55, "percent_of_heat": 5.6}, {"branch": 1, "at": "q = (1/3, 0, 1/15)", "equivalent_wavevectors": 12, "frequency_cm-1": 28, "speed_km_per_s": 2.3, "lifetime_ps": 29, "percent_of_heat": 5.0}, {"branch": 6, "at": "q = (1/3, 0, 2/15)", "equivalent_wavevectors": 12, "frequency_cm-1": 70, "speed_km_per_s": 3.6, "lifetime_ps": 10, "percent_of_heat": 3.0}, {"branch": 4, "at": "q = (1/3, 0, 1/15)", "equivalent_wavevectors": 12, "frequency_cm-1": 49, "speed_km_per_s": 2.4, "lifetime_ps": 15, "percent_of_heat": 2.8}, {"branch": 2, "at": "q = (1/3, 0, 2/15)", "equivalent_wavevectors": 12, "frequency_cm-1": 40, "speed_km_per_s": 2.4, "lifetime_ps": 21, "percent_of_heat": 2.8}], "heat_capacity_weighted_anharmonic_linewidth_percent_of_frequency": 1.7, "cubic_forces_at_classical_thermal_displacements_percent_of_harmonic": 16, "four_phonon_percent_of_heat_carrying_phonons_scattering": 4, "tunnelling_percent_of_conductivity": 10}, "structure": {"cell": {"a": 13.617, "c": 3.822}, "sites": [["Sm", "6h", 0.0553, 0.2888, 0.25], ["Sm", "6h", 0.1183, 0.6035, 0.25], ["O", "6h", 0.4269, 0.0147, 0.25], ["Se", "6h", 0.4865, 0.2812, 0.25], ["F", "6h", 0.0669, 0.7522, 0.25], ["F", "6h", 0.2088, 0.1072, 0.25]], "relaxed_in": "r²SCAN", "starting_structure": "a calculated one from the Materials Project"}, "ground_state": {"method": "r²SCAN", "program": "our DFT code", "energy_above_hull_meV_per_atom": 0, "magnetic_order_without_4f_moments": "none"}, "notes_on_the_results": {"notes": ["The conductivity would be 4% higher without four-phonon scattering, and unchanged in the relaxation-time approximation.", "Our own correction for the longest sound waves, which phono3py's mesh samples poorly, gives 12% of the conductivity.", "The grains' walls are taken to scatter every phonon. The conductivity in grains includes 0.35 W/(m K) of tunnelling, which was calculated again with the walls' scattering added to the modes' widths. The values by axis within one grain include tunnelling.", "Tunnelling isn't calculated again for the mean values without four-phonon scattering and with one isotope of each element, but is held at 0.35 W/(m K).", "By the fitted force constants, the lowest optical mode at Γ is 57 cm⁻¹, moving the atoms mostly perpendicular to c, with 82% of its kinetic energy on Sm (41% on Sm2 and 41% on Sm1); and the lowest mode of the waves that double the cell, at M, is 31 cm⁻¹, moving the atoms mostly perpendicular to c, with 72% of its kinetic energy on Sm (38% on Sm2 and 33% on Sm1) and 17% on Se. Under 40 cm⁻¹ the fit can be off by tens of cm⁻¹, and can hide a weak instability. A mode can be low because its atoms are heavy, so these shares needn't show which atom is held most loosely.", "A separate calculation of its harmonic spectrum, by frozen waves, found no imaginary mode at its own wavevectors."]}, "run_times": {"this_property": ["Drawing of randomly displaced supercells: 3 s on 4 vCPUs (AMD EPYC).", "Our DFT code, r²SCAN single point, 44 runs: from 10 s (108 atoms, 2 k-points) to 1.7 min (108 atoms, 2×2×2 k-mesh) on 16 vCPUs, summing to 24 min.", "Our DFT code, r²SCAN DFPT permittivity and Born charges with their ground state (36 atoms, 24 k-points, 160-point k-mesh for the field's response in a reduced basis): 7.5 min on 16 vCPUs (AMD EPYC).", "phono3py and FourPhonon, phonon Boltzmann transport with three-phonon scattering and randomly sampled four-phonon processes, after a fit of force constants to given forces (36 atoms, 135 three-phonon q-points): 6.4 min on 16 vCPUs (Intel Xeon).", "Together these used 10 vCPU-hours."]}}